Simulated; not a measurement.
{"property": "core-level binding energies and their shifts (XPS)", "surface": "amorphous InGaZnO₄ with 6.9 OH per nm²", "species": "What this step leaves on the surface.", "step": "Co-reactant's ligand exchange, on amorphous InGaZnO₄ with 6.9 OH per nm²: first InCl₃ monomer binds at O–H and loses Cl as HCl; and in this step H₂O replaces the grafted group's Cl with OH, releasing HCl", "equation": "O–InCl₂* + H₂O → O–InCl(OH)* + HCl", "notation": "A star marks what is bound to the surface. The atoms before a grafted atom count the surface's hydrogens that its ligands have taken, and it may be bonded to more.", "molecules": ["InCl₃, indium trichloride", "H₂O, water", "HCl, hydrogen chloride"], "structure_from": "r²SCAN+rVV10 in our DFT code relaxed it, after a search with a learned potential. In that functional the step's energy is +0.57 eV, where a negative one is downhill. That doesn't show that the step occurs, and the product may have lower forms.", "series": ["Core levels after a step on several surfaces: first InCl₃ monomer binds at X–H and loses Cl as HCl; and in this step H₂O replaces the grafted group's Cl with OH, releasing HCl, changing the surface", "Core levels after a step on amorphous InGaZnO₄ with 6.9 OH per nm²: first MCl₃ binds at O–H and loses Cl as HCl; and in this step H₂O replaces the grafted group's Cl with OH, releasing HCl, changing the central atom M", "Core levels after a step on amorphous InGaZnO₄ with 6.9 OH per nm²: first InL₃ binds at O–H and loses L as HL; and in this step H₂O replaces the grafted group's L with OH, releasing HL, changing the ligand L"], "slab": "The slab was cut from a glass that the learned potential PET-MAD-S 1.6 quenched from the melt, and that r²SCAN+rVV10 relaxed to zero stress. Its lower part is held, and carries three split water molecules. That potential placed the water, and annealed the slab, and r²SCAN+rVV10 then chose among several forms. Here its cell has 56 O, 12 Zn, 13 In, 12 Ga, 14 H and Cl in all, on 1.16 nm², which makes 0.86 of the added species per nm². This is one patch of 1.2 nm² of one glass, whose sites differ from each other and from other patches'. The clean face is metastable, as a rearranged form of a slab of 105 atoms lies about 0.4 eV lower in r²SCAN+rVV10.", "definition": "A binding energy is the energy that takes one electron out of that atom's core shell, with the other electrons relaxed and the nuclei held, as in the main line of an X-ray photoelectron spectrum (XPS). It counts from the clean face's vacuum level, with the substrate's own lines held where they are on the clean face, as spectra are aligned in practice. A measured spectrum counts from the sample's Fermi level, and so lies several eV lower, so it's the distances between the lines here, the substrate's included, that compare with one. A shift is this line less the other, so that a positive one is a higher binding energy. Its initial-state part is the change in the depth of the shell's Kohn–Sham level without a hole, and its final-state part is the rest, which is negative where the hole is better screened. Satellites, multiplets and vibrations are left out.", "method": "Plane-wave PAW DFT in VASP 6.6.1, in r²SCAN, HSE06 and PBEsol, all on that one structure, with a cutoff of 450 eV, real-space projectors, Gaussian smearing of 0.05 eV, the Γ point, and the Coulomb kernel cut off across the vacuum. The PAW files are O, Zn, In_d, Ga_d, H and Cl_GW. Each energy is the difference of two self-consistent total energies, with and without the hole (ΔSCF). The hole is spherical and has no spin, and the rest of the core is frozen. The runs have no spin. The electron leaves the slab. Our own classical correction turns the thin slab, with a hole in every cell, into a thick solid with one hole. It treats the hole as a charge in a layered dielectric (after Komsa and Pasquarello, Phys. Rev. Lett. 110, 095505, 2013), whose permittivity is the slab's own answer to a field in r²SCAN. With a hole the bands' fillings are held, with few or no empty bands, so VASP's warnings of too few bands and of their order are expected. The energy is minimised until a step gains under 3 meV, or for at most 16 steps (twice, if those still gain over 30), in PBEsol from the ground state's orbitals, and then in each other functional from the last one's. That aims at the state which grows out of the ground state, though where the hole pulls an empty level down, electrons can drift into it. Charges are Bader's, from critic2, and count the hole's own. They're only a rough guide to a shift, since a hole makes its atom's basin swell, and the border between two atoms of one element moves easily. So a species' gain of Bader electrons overstates what the hole draws from the slab, most of all where its atom is bonded to the surface. A bond here is a distance within about 0.4 Å of the sum of two covalent radii.", "scale": "The calculation gives only differences, so each functional is made to match one measured line of each element, which no shift depends on: In 3d5/2 at 443.9 eV from the Fermi level in indium (as given by the X-Ray Data Booklet), with HSE06 made to match r²SCAN on InMe3 gas instead; O 1s at 539.9 eV in H2O gas (as given by Ozaki et al., 2016); Cl 2p3/2 at 207.39 eV in HCl gas (as given by Beach, 1985); Ga 2p3/2 at 1116.4 eV from the Fermi level in gallium (as given by the X-Ray Data Booklet), with HSE06 made to match r²SCAN on GaMe3 gas instead; Zn 2p3/2 at 1021.8 eV from the Fermi level in zinc (as given by the X-Ray Data Booklet), with HSE06 made to match r²SCAN on ZnMe2 gas instead. ", "known_errors": "Our lab check was on OH, water and small molecules on oxides, half of them on TiO₂. r²SCAN missed 14 measured shifts between two lines of one element in one sample by 0.30 eV on average, or 11% of their mean size (HSE06 by 0.31 eV and PBEsol by 0.29 eV), and by 1.1 at most, and had the right sign in 14 of the 14 of 0.2 eV or more. It missed 4 distances between lines of unlike elements by 0.34 eV on average, or 0.16% (HSE06 by 0.26 eV and PBEsol by 0.53 eV), and by 0.5 at most. That met our own marks. It had no case like this one, with such a species on this sort of substrate, so these values' errors may be larger. The scale of In, Ga and Zn is set in a metallic crystal, and carries over to other materials less well. On such scales r²SCAN's binding energies of gases were off from measurements by -0.1 to +0.1 eV for Sn, -1.2 to -0.3 eV for Ti, -1.1 to -0.3 eV for Cr, +0.3 to +0.4 eV for Fe and +0.2 to +0.9 eV for Co (at most 0.3%), and no other element was tested. A distance between such a line and another element's has that error too, and shifts between like compounds should be surer. On the molecules by which we chose the PAW files, r²SCAN's shifts differed on average from those of all-electron PySCF, whose whole core relaxes, by 0.04 eV for In (2%; 3 molecules; 0.08 eV in the final-state part alone), 0.03 eV for O (2%; 8 molecules; 0.05 eV in the final-state part alone), 0.09 eV for Cl (3%; 7 molecules; 0.03 eV in the final-state part alone), 0.04 eV for Ga (2%; 4 molecules; 0.29 eV in the final-state part alone) and 0.14 eV for Zn (6%; 3 molecules; 0.29 eV in the final-state part alone). In tests on a few insulators and semiconductors, a line moved by 0.03 eV on average and 0.16 at most with the holes twice as far apart, at the same coverage (21 holes, in PBEsol); by 0.03 eV on average and 0.10 at most with a thicker slab (9 holes, in PBEsol); by 0.01 eV on average and 0.08 at most with a finer k-mesh (15 holes, in PBEsol); by 0.03 eV on average and 0.13 at most with a cutoff of 600 eV and exact projectors (9 holes, in r²SCAN). Between our thin slabs of one compound, the distance of the substrate's own lines from each other varies by up to about 0.4 eV (0.7 in SrTiO₃). No shift of a surface species from a free molecule was checked against measurements, and such a one also has the error of the face's vacuum level. The lines are for this coverage, and include the field of the species in the other cells. In three PBEsol tests outside metals, a quarter of the coverage moved a line by 0.14 to 0.37 eV, or 14 to 27% of the species' change to the vacuum level. A line also depends on its structure: bonds 0.02 Å shorter moved one molecule's Hf 4f by 0.22 eV.", "not_calculated": "The lines of 4 further sorts of atom in or beside the species.", "substrate": {"about": "Its own lines are of a hole on one atom near the clean slab's middle, which is only 5 Å under its outermost atoms, moved by their initial-state shifts to the mean of that element's atoms there.", "binding_energy_eV": {"In 3d5/2": {"r²SCAN": 448.97, "HSE06": 449.05, "PBEsol": 448.82}, "Ga 2p3/2": {"r²SCAN": 1121.72, "HSE06": 1121.84, "PBEsol": 1121.49}, "Zn 2p3/2": {"r²SCAN": 1025.85, "HSE06": 1025.97, "PBEsol": 1025.75}, "O 1s": {"r²SCAN": 534.55, "HSE06": 534.54, "PBEsol": 534.64}}, "standard_deviation_of_those_atoms'_levels_in_r²SCAN_eV": {"In": 0.35, "Ga": 0.36, "Zn": 0.21, "O": 0.43}, "electronic_permittivity_in_the_slab's_middle_in_r²SCAN": 4.0, "change_of_the_vacuum_level_from_the_clean_face's_in_r²SCAN_eV": 0.57}, "lines": [{"line": "In 3d5/2", "atom": "In1", "which_is": "In in ClHInO, bonded to O and Cl, and to 3 O of the surface", "atoms_like_it_with_itself": 1, "bond_lengths_ang": {"O": [2.11], "Cl": [2.37], "surface O": [2.14, 2.21, 2.28]}, "height_over_the_clean_face's_outermost_heavy_atom_ang": -0.7, "binding_energy_eV": {"r²SCAN": 449.9, "HSE06": 449.99, "PBEsol": 449.73}, "shifts": [{"from": "the substrate's own line", "eV": {"r²SCAN": 0.93, "HSE06": 0.94, "PBEsol": 0.91}, "initial-state_part_in_r²SCAN_eV": 0.69, "final-state_part_in_r²SCAN_eV": 0.24}, {"from": "free InCl3's In bonded to 3 Cl", "eV": {"r²SCAN": -3.39, "HSE06": -3.34, "PBEsol": -3.42}, "initial-state_part_in_r²SCAN_eV": -2.17, "final-state_part_in_r²SCAN_eV": -1.22}], "in_r²SCAN": {"bader_charge_without_and_with_the_hole_e": [1.86, 2.26], "species'_gain_of_bader_electrons_with_the_hole": 0.38, "correction_for_the_hole's_images_already_included_eV": 2.72}}, {"line": "O 1s", "atom": "O2", "which_is": "O in ClHInO, bonded to H and In, and to Ga of the surface", "atoms_like_it_with_itself": 1, "bond_lengths_ang": {"H": [0.98], "In": [2.11], "surface Ga": [2.04]}, "hydrogen_bonds": ["donated to O, 1.84 Å from the H"], "height_over_the_clean_face's_outermost_heavy_atom_ang": -0.4, "binding_energy_eV": {"r²SCAN": 535.82, "HSE06": 535.81, "PBEsol": 535.82}, "shifts": [{"from": "the substrate's own line", "eV": {"r²SCAN": 1.27, "HSE06": 1.28, "PBEsol": 1.18}, "initial-state_part_in_r²SCAN_eV": 0.24, "final-state_part_in_r²SCAN_eV": 1.03}, {"from": "free H2O's O bonded to 2 H", "eV": {"r²SCAN": -4.08, "HSE06": -4.09, "PBEsol": -4.08}, "initial-state_part_in_r²SCAN_eV": -0.6, "final-state_part_in_r²SCAN_eV": -3.48}], "in_r²SCAN": {"bader_charge_without_and_with_the_hole_e": [-1.29, null], "species'_gain_of_bader_electrons_with_the_hole": 0.31, "correction_for_the_hole's_images_already_included_eV": 2.75}}, {"line": "Cl 2p3/2", "atom": "Cl3", "which_is": "Cl in ClHInO, bonded to In", "atoms_like_it_with_itself": 1, "bond_lengths_ang": {"In": [2.37]}, "hydrogen_bonds": ["accepted from O, 2.41 Å from the H"], "height_over_the_clean_face's_outermost_heavy_atom_ang": 1.2, "binding_energy_eV": {"r²SCAN": 203.53, "HSE06": 203.57, "PBEsol": 203.53}, "shifts": [{"from": "free InCl3's Cl bonded to In", "eV": {"r²SCAN": -2.4, "HSE06": -2.36, "PBEsol": -2.43}, "initial-state_part_in_r²SCAN_eV": -1.34, "final-state_part_in_r²SCAN_eV": -1.06}], "in_r²SCAN": {"bader_charge_without_and_with_the_hole_e": [-0.62, 0.09], "species'_gain_of_bader_electrons_with_the_hole": 0.26, "correction_for_the_hole's_images_already_included_eV": 2.97}}, {"line": "Ga 2p3/2", "atom": "Ga4", "which_is": "surface Ga bonded to 4 O, and to O of the species", "atoms_like_it_with_itself": 1, "bond_lengths_ang": {"O": [1.84, 1.86, 1.95, 2.02], "species O": [2.04]}, "height_over_the_clean_face's_outermost_heavy_atom_ang": -2.2, "binding_energy_eV": {"r²SCAN": 1121.73, "HSE06": 1121.87, "PBEsol": 1121.55}, "shifts": [{"from": "the substrate's own line", "eV": {"r²SCAN": 0.01, "HSE06": 0.03, "PBEsol": 0.06}, "initial-state_part_in_r²SCAN_eV": -0.27, "final-state_part_in_r²SCAN_eV": 0.28}], "in_r²SCAN": {"bader_charge_without_and_with_the_hole_e": [1.94, 2.33], "correction_for_the_hole's_images_already_included_eV": 2.59}}, {"line": "O 1s", "atom": "O5", "which_is": "surface O bonded to Ga and In, and to In of the species", "atoms_like_it_with_itself": 2, "bond_lengths_ang": {"Ga": [1.85], "In": [2.14], "species In": [2.14]}, "height_over_the_clean_face's_outermost_heavy_atom_ang": -2.0, "binding_energy_eV": {"r²SCAN": 535.01, "HSE06": 535.02, "PBEsol": 535.08}, "shifts": [{"from": "the substrate's own line", "eV": {"r²SCAN": 0.47, "HSE06": 0.48, "PBEsol": 0.44}, "initial-state_part_in_r²SCAN_eV": 0.29, "final-state_part_in_r²SCAN_eV": 0.18}], "in_r²SCAN": {"bader_charge_without_and_with_the_hole_e": [-1.26, -0.78], "range_of_the_like_atoms'_initial-state_shifts_from_this_one_eV": [0.0, 0.12], "correction_for_the_hole's_images_already_included_eV": 2.62}}, {"line": "Zn 2p3/2", "atom": "Zn6", "which_is": "surface Zn bonded to 4 O", "atoms_like_it_with_itself": 2, "bond_lengths_ang": {"O": [1.9, 1.94, 1.95, 2.0]}, "height_over_the_clean_face's_outermost_heavy_atom_ang": -2.5, "binding_energy_eV": {"r²SCAN": 1025.69, "HSE06": 1025.81, "PBEsol": 1025.63}, "shifts": [{"from": "the substrate's own line", "eV": {"r²SCAN": -0.16, "HSE06": -0.16, "PBEsol": -0.12}, "initial-state_part_in_r²SCAN_eV": -0.33, "final-state_part_in_r²SCAN_eV": 0.17}], "in_r²SCAN": {"bader_charge_without_and_with_the_hole_e": [1.3, 1.91], "range_of_the_like_atoms'_initial-state_shifts_from_this_one_eV": [0.0, 0.1], "correction_for_the_hole's_images_already_included_eV": 2.55}}, {"line": "O 1s", "atom": "O7", "which_is": "surface O bonded to 2 Ga and In, and to In of the species", "atoms_like_it_with_itself": 1, "bond_lengths_ang": {"Ga": [1.91, 1.95], "In": [2.14], "species In": [2.28]}, "height_over_the_clean_face's_outermost_heavy_atom_ang": -2.7, "binding_energy_eV": {"r²SCAN": 535.23, "HSE06": 535.25, "PBEsol": 535.33}, "shifts": [{"from": "the substrate's own line", "eV": {"r²SCAN": 0.68, "HSE06": 0.71, "PBEsol": 0.68}, "initial-state_part_in_r²SCAN_eV": 0.5, "final-state_part_in_r²SCAN_eV": 0.18}], "in_r²SCAN": {"bader_charge_without_and_with_the_hole_e": [-1.29, -0.81], "correction_for_the_hole's_images_already_included_eV": 2.56}}], "agreement_of_the_functionals": {"shifts_whose_sign_they_agree_on": 8, "shifts_whose_sign_they_disagree_on": 0, "other_shifts_within_0.1_eV_of_zero_in_one_or_more": 1, "their_mean_span": "0.05 eV, or 3% of the shifts' mean size"}, "clean_face's_top_atoms'_binding_energies_in_r²SCAN_eV": ["O bonded to H, Ga and In, 2.7 Å deep: 535.99", "O bonded to H, Ga and In, 0.3 Å deep: 537.20", "Ga bonded to 4 O, 2.0 Å deep: 1121.90", "Ga bonded to 4 O, 2.5 Å deep: 1122.23", "Zn bonded to 4 O, 1.8 Å deep: 1026.25", "In bonded to 5 O, 1.4 Å deep: 449.67", "O bonded to H and Ga, 0.0 Å deep: 536.09", "O bonded to H and Ga, 0.4 Å deep: 536.46", "O bonded to H and 2 Zn, 1.8 Å deep: 536.45", "O bonded to H, In and Zn, 0.5 Å deep: 535.83", "Ga bonded to 5 O, 1.8 Å deep: 1122.26"], "structure": {"about": "In Å, with z along the outward normal. The atoms with lines are numbered, and the rest of the species and the slab's nearest atoms follow.", "cell_ang": [[10.829, 0.0, 0.0], [0.318, 10.751, 0.0], [0.0, 0.0, 23.0]], "atoms": ["In1 0.00 0.00 0.00", "O2 1.65 1.26 0.38", "Cl3 -0.79 -1.10 1.95", "Ga4 2.37 1.48 -1.51", "O5 0.56 -1.62 -1.28", "Zn6 -4.41 -2.51 -1.78", "O7 0.51 1.07 -1.94", "H 1.34 2.14 0.69", "O 1.12 3.96 0.60", "O 3.43 -0.02 -1.36", "Ga 0.45 -3.45 -1.06", "O 3.23 3.13 -1.33", "O -4.74 -0.66 -1.53", "Ga -1.35 1.44 -2.20", "O -6.19 -3.24 -2.05", "O -3.30 -3.96 -1.08", "O -3.35 -2.47 -3.47", "O 2.92 1.38 -3.44", "In 0.52 -0.67 -3.19", "O -1.87 1.09 -0.48", "H -0.73 -3.30 0.97", "H -2.69 -3.91 -0.32", "H 0.47 4.66 0.75", "O -1.62 -0.18 -3.04", "H -4.52 -5.31 -1.64", "Zn -2.18 -4.08 -2.66", "O 0.50 0.86 -4.83", "Ga 2.53 4.57 -0.34", "O -0.28 -4.12 -2.64", "Zn 4.52 -0.84 -0.06", "O -0.71 -3.96 0.26", "In 4.69 0.16 -3.07"]}, "run_times": ["the ground state of a slab in VASP, in PBEsol and then r²SCAN and then HSE06, with its answer to a field (108 atoms): 1,484 s on 16 vCPUs (AMD EPYC).", "a core hole of a slab in VASP, in PBEsol and then r²SCAN and then HSE06, 7 runs (108 atoms): 873 to 1,666 s each on 16 vCPUs (AMD EPYC, Intel Xeon)."]}